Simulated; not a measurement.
{"formula": "C20H23N3O7", "space_group": "P1", "property": "band gap", "method": {"name": "HSE06, without phonons or spin–orbit coupling, but for the values that name the coupling", "program": "dft", "known_error": ""}, "notes": ["Coordinates of k are in the reciprocal axes of the conventional cell."], "structure": {"cell": {"a": 6.68, "b": 7.647, "c": 9.559, "alpha": 85.49, "beta": 82.17, "gamma": 72.52}, "sites": [["C", "1a", 0, 0, 0], ["C", "1a", 0.0061, 0.0704, 0.1441], ["C", "1a", 0.1441, 0.0821, 0.6253], ["C", "1a", 0.1744, 0.0434, 0.8929], ["C", "1a", 0.1826, 0.9785, 0.7486], ["C", "1a", 0.2373, 0.7911, 0.5627], ["C", "1a", 0.2409, 0.7911, 0.7109], ["C", "1a", 0.2913, 0.6294, 0.4905], ["C", "1a", 0.297, 0.624, 0.7878], ["C", "1a", 0.3202, 0.4106, 0.1238], ["C", "1a", 0.3473, 0.4657, 0.5696], ["C", "1a", 0.3496, 0.4626, 0.7164], ["C", "1a", 0.3952, 0.2672, 0.2389], ["C", "1a", 0.7065, 0.9714, 0.5889], ["C", "1a", 0.7238, 0.8742, 0.4685], ["C", "1a", 0.7607, 0.7106, 0.7307], ["C", "1a", 0.7681, 0.6844, 0.4831], ["C", "1a", 0.7691, 0.6191, 0.8739], ["C", "1a", 0.7872, 0.6012, 0.6168], ["C", "1a", 0.7925, 0.5728, 0.3572], ["H", "1a", 0.0211, 0.8529, 0.0102], ["H", "1a", 0.0976, 0.2292, 0.6082], ["H", "1a", 0.148, 0.1918, 0.8884], ["H", "1a", 0.1531, 0.0078, 0.4111], ["H", "1a", 0.2472, 0.5462, 0.1676], ["H", "1a", 0.2033, 0.378, 0.069], ["H", "1a", 0.2905, 0.6326, 0.377], ["H", "1a", 0.2633, 0.2604, 0.3185], ["H", "1a", 0.3017, 0.6209, 0.9008], ["H", "1a", 0.3249, 0.9786, 0.9353], ["H", "1a", 0.3901, 0.3372, 0.5169], ["H", "1a", 0.3943, 0.3313, 0.7742], ["H", "1a", 0.386, 0.0269, 0.187], ["H", "1a", 0.4552, 0.4191, 0.0478], ["H", "1a", 0.5134, 0.3019, 0.2906], ["H", "1a", 0.68, 0.119, 0.5808], ["H", "1a", 0.6709, 0.0844, 0.0334], ["H", "1a", 0.703, 0.9435, 0.3658], ["H", "1a", 0.7336, 0.6677, 0.0718], ["H", "1a", 0.7773, 0.2248, 0.9252], ["H", "1a", 0.7688, 0.023, 0.865], ["H", "1a", 0.8157, 0.4551, 0.634], ["H", "1a", 0.8731, 0.3199, 0.2913], ["O", "1a", 0.1468, 0.9763, 0.2164], ["O", "1a", 0.495, 0.0893, 0.1833], ["O", "1a", 0.7196, 0.734, 0.978], ["O", "1a", 0.7488, 0.6477, 0.2424], ["O", "1a", 0.8149, 0.4528, 0.8913], ["O", "1a", 0.8625, 0.3961, 0.3825], ["O", "1a", 0.8725, 0.2219, 0.1746], ["N", "1a", 0.1783, 0.9701, 0.5137], ["N", "1a", 0.7237, 0.8932, 0.718], ["N", "1a", 0.7898, 0.0892, 0.951]], "relaxed_in": "r²SCAN+rVV10", "starting_structure": "a measured one from the Crystallography Open Database"}, "values": {"band_gap_eV": 2.9, "gap_type": "indirect, but nearly direct", "valence_top_at": "zone-boundary point k = (0.5, 0, 0.5)", "conduction_bottom_at": "zone-boundary point k = (0.5, 0.5, 0.5)", "least_direct_gap_eV": 2.92, "least_direct_gap_at": "zone-boundary point k = (0.5, 0, 0.5)", "band_gap_with_spin_orbit_eV": 2.9}, "ground_state": {"method": "r²SCAN+rVV10", "program": "dft", "energy_above_hull_meV_per_atom": 160, "band_gap_eV": 2.17, "magnetic_order": "none"}, "notes_on_the_results": {"notes": ["Spin–orbit coupling doesn't change the gap in r²SCAN on this structure, and so is taken not to change HSE06's.", "The remaining notes are on the crystal's structure and ground state.", "Its volume ends 6% smaller than in the measured structure from which it began. The calculation leaves out thermal and zero-point expansion."]}, "run_times": {"this_property": ["HSE06 single point with band energies (53 atoms, 24 k-points, bands at 4 k-points): 42 s on 32 vCPUs (Intel Xeon).", "r²SCAN single point, 2 runs (53 atoms): 13 s (24 k-points) and 34 s (90 k-points) on 16 vCPUs (Intel Xeon).", "r²SCAN single point with band energies, 2 runs (53 atoms, 24 k-points): 34 s (bands at 45 k-points) and 45 s (bands at 107 k-points) on 16 vCPUs (Intel Xeon).", "r²SCAN+SOC single point with band energies (53 atoms, 24 k-points, with a search for the band edges over many further k-points): 2.9 min on 16 vCPUs (Intel Xeon).", "Together these used 1.7 vCPU-hours.", "Of these, the runs added for a study of the band edges with spin–orbit coupling (methods run: r²SCAN, r²SCAN+SOC) used 79 vCPU-minutes.", "A calculation may also rest on runs that weren't added for it."]}}